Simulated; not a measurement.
{"formula": "Mg2TiAu3", "space_group": "P4/mmm", "property": "altermagnetism and spin splitting", "method": {"name": "r²SCAN", "program": "dft", "known_error": "Its classing of a given order agreed with a second analysis for all 137 antiferromagnets in our tests, so it is as sure as the calculated order and structure."}, "notes": ["The values leave out spin–orbit coupling.", "The remaining notes are on the crystal's structure and ground state.", "r²SCAN can give a metal moments that are too large, or that the real one lacks, and can choose the wrong order."], "structure": {"cell": {"a": 3.149, "c": 10.489}, "sites": [["Mg", "2g", 0, 0, 0.3333], ["Ti", "1a", 0, 0, 0], ["Au", "1d", 0.5, 0.5, 0.5], ["Au", "2h", 0.5, 0.5, 0.1655]], "relaxed_in": "r²SCAN", "starting_structure": "a calculated one from the Alexandria database"}, "values": {"is_altermagnet": false, "largest_spin_moment_within_a_sphere_μB": 0.8}, "ground_state": {"method": "r²SCAN", "program": "dft", "energy_above_hull_meV_per_atom": 21, "magnetic_order": "antiferromagnetic"}, "notes_on_the_results": {"notes": ["In the calculated order, spins are parallel out to 9.96 Å, and opposed in all of the Ti–Ti pairs at 10.49 Å and in all at 10.95 Å. The real crystal's pattern can be another.", "It isn't an altermagnet, since a translation takes one spin's atoms to the other's, which makes the two spins' bands the same at every k-point. None of the orders that were searched is one."]}}